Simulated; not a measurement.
{"formula": "Bi2GeS4", "space_group": "Pnma", "property": "relaxed structure and formation energy", "method": {"name": "r²SCAN+rVV10", "program": "dft", "known_error": "On compounds with a large volume per atom in our tests, it missed measured formation enthalpies by 0.06 eV per atom and volumes by 1.7% on average. Its competing phases and elements may have used any of our builds. Put on one zero, their energies agreed within 0.13 meV per atom in nine of ten, but about one magnetic run in fifty ended in another state."}, "notes": ["A learned potential took the relaxation's first steps, and DFT finished it. No distortion of lower symmetry was looked for, except any that an order of spins or orbitals brings, so the crystal may be unstable against one.", "The values with spin–orbit coupling rest on a further run, with no atom moved. All the others leave it out. In our tests on four compounds of Pb, formation energies lay 0.12 eV per atom below measured enthalpies on average without the coupling, and 0.03 below with it.", "The hull is built from a list of measured and predicted phases of these elements, in the same method. Most of those were relaxed by a learned potential and then loosely by DFT, which in a few left the potential's cell as it was.", "Without spin–orbit coupling, which lowers free atoms of Tl, Pb, Bi and Po, the cohesive energy is too high.", "A label such as Bi1 counts that element's sites, in the structure's order.", "Without spin–orbit coupling, the gap in r²SCAN+rVV10 of a compound of Pb, Bi or Po can be far wider than the real one, as it is in PbTe and Bi₂Te₃.", "With spin–orbit coupling a gap in r²SCAN+rVV10 is usually too narrow, so it needn't be nearer the real one than the gap without."], "caution": "Some of these results are doubtful; see the notes after them.", "structure": {"cell": {"a": 11.921, "b": 3.934, "c": 14.656}, "sites": [["Bi", "4c", 0.0642, 0.25, 0.1026], ["Bi", "4c", 0.0893, 0.25, 0.5978], ["Ge", "4c", 0.2247, 0.25, 0.8226], ["S", "4c", 0.0309, 0.25, 0.7844], ["S", "4c", 0.0602, 0.25, 0.408], ["S", "4c", 0.2569, 0.25, 0.2104], ["S", "4c", 0.3509, 0.25, 0.4867]], "relaxed_in": "r²SCAN+rVV10", "before_relaxation": {"source": "a guess, made by putting other elements into another crystal's structure, and relaxing or resizing it with learned potentials", "space_group": "Pnma", "cell": {"a": 12.298, "b": 3.94, "c": 14.978}, "sites": [["Bi", "4c", 0.0628, 0.25, 0.1012], ["Bi", "4c", 0.0788, 0.25, 0.6017], ["Ge", "4c", 0.2229, 0.25, 0.8128], ["S", "4c", 0.0334, 0.25, 0.7835], ["S", "4c", 0.0646, 0.25, 0.41], ["S", "4c", 0.2587, 0.25, 0.2053], ["S", "4c", 0.3613, 0.25, 0.4888]]}}, "values": {"formation_energy_eV_per_atom": -0.35, "energy_above_hull_meV_per_atom": 60, "cohesive_energy_eV_per_atom": 3.42, "band_gap_eV": 1.07, "gap_is_direct": false, "least_direct_gap_eV": 1.14, "density_g_per_cm3": 5.98, "volume_Å3_per_atom": 24.55, "magnetic_order": "none", "formation_energy_with_spin_orbit_eV_per_atom": -0.259, "band_gap_with_spin_orbit_eV": 0.71, "least_direct_gap_with_spin_orbit_eV": 0.78, "dimensions_of_bonding": 3, "is_polar": false, "nearest_neighbours_Å": {"Ge–S": 2.38, "Bi–S": 2.66}, "neighbours": {"Bi1": "6 S (3 at 2.79, 2 at 2.81 and 1 at 2.86 Å) [BiS₆ octahedron, angles 85 to 93°]", "Bi2": "6 S at 2.66 to 3.16 Å [1 more S at 3.52 Å]", "Ge": "3 S (1 at 2.38 and 2 at 2.57 Å) [distorted GeS₃ trigonal pyramid]", "S1": "1 Ge at 2.38 Å and 3 Bi (2 at 2.81 and 1 at 2.82 Å)", "S2": "3 Bi (2 at 2.66 and 1 at 2.80 Å)", "S3": "2 Ge at 2.57 Å and 3 Bi (1 at 2.79 and 2 at 3.16 Å)", "S4": "3 Bi (2 at 2.79 and 1 at 2.86 Å)"}, "shortest_distances_of_other_pairs_Å": {"Bi–Ge": 3.67, "Bi–Bi": 3.91, "Ge–Ge": 3.93}, "lowest_mixture_of_other_formulas": [{"formula": "Bi2S3", "space_group": "Pnma", "share_of_atoms": 0.714, "formation_energy_eV_per_atom": -0.454, "structure_is_from": "the Materials Project"}, {"formula": "GeS2", "space_group": "I-42d", "share_of_atoms": 0.214, "formation_energy_eV_per_atom": -0.399, "structure_is_from": "the Materials Project"}, {"formula": "Ge", "share_of_atoms": 0.071}], "energy_above_that_mixture_meV_per_atom": 60}, "notes_on_the_results": {"notes": ["Through its 6 S, Bi1 shares edges with 4 Bi, and corners with 4 Bi (Bi–S–Bi 101 to 132°) and 4 Ge. Through its 6 S, Bi2 shares a face with 1 Ge, edges with 4 Bi, and corners with 4 Bi (Bi–S–Bi 101 to 132°) and 2 Ge. Through its 3 S, Ge shares a face with 1 Bi, and corners with 6 Bi and 2 Ge (Ge–S–Ge 100°).", "The formation energy is relative to rhombohedral Bi, diamond Ge and orthorhombic S₈.", "Another structure of this formula, one built by analogy in space group R-3m, lies 9 meV per atom above the crystal.", "No moments survive from a start with parallel spins.", "The band gap is indirect, from the zone-boundary point k = (0, 0, 0.5) to a point near k = (0.4, 0, 0). The least direct gap lies at a point near k = (0.33, 0, 0). Here k is in the reciprocal axes of the conventional cell.", "Its band edges weren't searched for again with spin–orbit coupling, so its gap with that may be too wide."]}, "run_times": {"relaxation_and_ground_state": ["The learned potential PET-MAD, first guess at the structure, which DFT may not use (28 atoms): 18 s on 4 vCPUs (AMD EPYC).", "r²SCAN+rVV10 single point, 2 runs (28 atoms): 16 s (56 k-points) and 18 s (12 k-points, spin-polarised) on 16 vCPUs (AMD EPYC).", "r²SCAN+rVV10 single point (28 atoms, 12 k-points): 19 s on 4 vCPUs (AMD EPYC).", "r²SCAN+rVV10 relaxation (28 atoms, 12 k-points, 10 steps): 29 s on 16 vCPUs (AMD EPYC).", "r²SCAN+rVV10 single point with band energies, 3 runs (28 atoms, 12 k-points): from 11 s (bands at 7 k-points) to 17 s (bands at 45 k-points) on 16 vCPUs (AMD EPYC), summing to 41 s.", "r²SCAN+rVV10+SOC single point with band energies (28 atoms, 12 k-points, bands at 11 k-points): 47 s on 16 vCPUs (AMD EPYC).", "Together these used 43 vCPU-minutes."]}}